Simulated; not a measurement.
{"formula": "Sc3NbO", "space_group": "Pm-3m", "property": "optical response and colour of a metal", "method": {"name": "r²SCAN", "program": "dft", "known_error": "In our tests on 21 metals, its reflectance near 633 nm missed the measured one by 4 percentage points in the median, but by 19 to 28 in copper, TiN and AuAl₂, and in an earlier test by 38 in VN."}, "notes": ["The spectrum is that of independent particles, without local fields or spin–orbit coupling. The free electrons' damping isn't calculated, but taken as 0.1 eV. The transitions between bands are smeared by 0.1 eV, and their lifetimes, which would smooth peaks and dips, are left out.", "A reflectance is a flat surface's at normal incidence, and the colour is that of its mirror reflection in daylight. They and ε are means over polarisations. The film is free-standing and has that mean ε, and the sunlight is AM1.5G. The sphere is far smaller than the wavelength, and a value for a range is a mean over photon energy. The dip is the lowest clear local minimum from 390 to 750 nm, and its place is only rough.", "These are the figures of the magnetic order that is given, and can change much with that order. The plasma energy and colour can be far off if the moments are false.", "The lowest plasmon is taken as the first energy at which ε₁ rises through zero with an ε₂ under 2, or under 5 if that zero is sharp. The strongest peak of energy loss can lie far higher. Over 8 eV ε₁ often grazes zero, so the plasmon can be many eV wide, and another zero could have counted. Its energy hasn't been tested against measurement.", "The remaining notes are on the crystal's structure and ground state.", "r²SCAN can give a metal moments that are too large, or that the real one lacks, and can choose the wrong order."], "values": {"unscreened_plasma_energy_of_free_electrons_eV": 3.73, "lowest_plasmon_eV": 8.6, "interband_onset_eV": null, "reflectance_percent": {"450 nm": 54, "550 nm": 54, "633 nm": 50, "650 nm": 52}, "permittivity_at_633_nm": {"ε1": 0.78, "ε2": 17}, "dip_in_reflectance": {"wavelength_nm": 620, "reflectance_percent": 50}, "interband_ε2": {"0.5 eV": 59, "0.75 eV": 28, "1 eV": 26, "1.25 eV": 20, "1.5 eV": 21, "2 eV": 17, "3 eV": 11, "5 eV": 6.1}, "colour_CIELAB": {"L*": 78, "a*": -4, "b*": -1, "C*": 4}, "sunlight_absorbed_by_an_opaque_piece_percent": 43, "daylight_through_a_10_nm_film_percent": 23, "absorption_of_a_small_sphere_in_water_um2_per_um3": {"400 to 700 nm": 18, "700 to 1350 nm": 6.4}, "mean_interband_ε2_from_800_to_2500_nm": 26}, "structure": {"cell": {"a": 4.429}, "sites": [["Sc", "3c", 0, 0.5, 0.5], ["Nb", "1a", 0, 0, 0], ["O", "1b", 0.5, 0.5, 0.5]], "relaxed_in": "r²SCAN", "starting_structure": "a calculated one from the Alexandria database"}, "ground_state": {"method": "r²SCAN", "program": "dft", "energy_above_hull_meV_per_atom": 127, "magnetic_order": "ferromagnetic"}, "notes_on_the_results": {"notes": ["The mean ε₁ first rises through zero at 1.34 eV, but with an ε₂ of 20 that is too damped to count as a plasmon. The lowest zero that is sharp, or has little loss, is the plasmon at 8.60 eV.", "The mean ε₂ of the transitions between bands is already over 1 at 0.3 eV, the lowest energy that is looked at, so no onset is given. A clear window, in which it stays under 1 just above the plasmon, is looked for only where the plasmon lies under 5 eV.", "The absorption of a small sphere of it in water has no strong, clear peak between 0.5 and 5 eV, but rises to 88 μm² per μm³ by 5 eV. The sphere's plasmon needs ε₁ near −3.5 and a small ε₂."]}, "run_times": {"this_property": ["r²SCAN single point with independent-particle optics (5 atoms, 11×11×11 k-mesh, 47 empty bands, spin-polarised): 3.7 min on 4 vCPUs (AMD EPYC)."]}}